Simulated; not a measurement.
{"formula": "Ag3Br2Cl4", "space_group": "C2/m", "property": "band gap", "method": {"name": "HSE06, without phonons or spin–orbit coupling", "program": "dft", "known_error": "We have no test on such magnets, and in our tests on 44 magnetic insulators of 3d metals HSE06 missed the measured gap by 0.7 eV on average."}, "notes": ["Whether the gap is direct is judged in the zone of the magnetic cell, which is twice as large as the crystal's primitive cell and folds its bands.", "The remaining notes are on the crystal's structure and ground state.", "r²SCAN+rVV10 can choose the wrong magnetic order, or give one to a crystal that really has none."], "values": {"band_gap_eV": 1.14, "gap_type": "indirect", "least_direct_gap_eV": 1.43, "sizes_of_the_largest_moments_within_atomic_spheres_μB": {"Ag": 0.37, "Cl": 0.12}}, "structure": {"cell": {"a": 7.054, "b": 11.698, "c": 5.816, "beta": 108.95}, "sites": [["Ag", "2a", 0, 0, 0], ["Ag", "4e", 0.25, 0.25, 0], ["Br", "4i", 0.3933, 0, 0.7977], ["Cl", "8j", 0.1474, 0.1486, 0.3052]], "relaxed_in": "r²SCAN+rVV10", "starting_structure": "a calculated one from the Alexandria database"}, "ground_state": {"method": "r²SCAN+rVV10", "program": "dft", "energy_above_hull_meV_per_atom": 95, "band_gap_eV": 0.24, "magnetic_order": "antiferromagnetic"}, "run_times": {"this_property": ["HSE06 single point with band energies, 3 runs (18 atoms, 18 k-points, spin-polarised): from 59 s (bands at 16 k-points) to 1.7 min (bands at 8 k-points) on 16 vCPUs (Intel Xeon), summing to 4.2 min."]}}